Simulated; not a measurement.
{"formula": "ScFe2", "space_group": "P6_3/mmc", "property": "relaxed structure and ground state", "method": {"name": "PBE", "program": "dft", "in_general": "The crystal is relaxed with density functional theory in a plane-wave PAW code, using PBE, a GGA functional, with spin. DFT starts from a learned potential's guess (PET-MAD or PET-OMat) where that lies near the starting structure, and from the starting structure too where the guess goes far. A few collinear magnetic orders are tried wherever a moment survives, and the relaxation keeps the starting symmetry unless such an order lowers it. All this is at 0 K, for perfectly ordered crystals, without zero-point energy, spin–orbit coupling, a Hubbard U or long-range dispersion forces."}, "values": {"volume_Å3_per_atom": 14.01, "density_g_per_cm3": 6.19, "formation_energy_eV_per_atom": -0.257, "band_gap_eV": 0.0, "magnetic_order": "ferromagnetic", "net_spin_moment_μB_per_formula_unit": 2.66, "largest_atomic_spin_moment_μB": 1.71}, "structure": {"cell": {"a": 4.91, "c": 8.055}, "sites": [["Sc", "4f", "1/3", "2/3", 0.0626], ["Fe", "2a", 0, 0, 0], ["Fe", "6h", 0.8321, 0.6642, 0.25]], "relaxed_in": "PBE", "starting_structure": "a calculated one from the Materials Project", "before_relaxation": {"space_group": "P6_3/mmc", "cell": {"a": 4.988, "c": 8.138}, "sites": [["Sc", "4f", "1/3", "2/3", 0.0633], ["Fe", "2a", 0, 0, 0], ["Fe", "6h", 0.8331, 0.6662, 0.25]]}}, "notes_on_the_results": {"notes": ["Relaxed ScFe₂: space group P6_3/mmc, 12 atoms in the primitive cell, 14.01 Å³ per atom, 6.19 g/cm³", "Neighbours: Sc has 12 Fe at 2.88 Å and 4 Sc (3 at 3.01 and 1 at 3.02 Å). Fe1 has 6 Fe at 2.47 Å and 6 Sc at 2.88 Å [icosahedron]. Fe2 has 6 Fe (2 at 2.44 and 4 at 2.47 Å) and 6 Sc at 2.88 Å [icosahedron].", "Formation energy: −0.257 eV per atom, from hcp Sc (space group P6_3/mmc) and ferromagnetic bcc Fe (space group Im-3m).", "Magnetism: ferromagnetic, with a net moment of 2.66 μB per formula unit (μ₀M = 0.738 T). The moments within atomic spheres, whose radii are about 0.4 of each atom's shortest bond and so grow with it, are Sc −0.38, Fe1 1.63, Fe2 1.71 μB. The opposed moments on Sc are too small to count in the order's name, and over 0.5 μB they would make it ferrimagnetic.", "This is the lowest state found from 16 collinear starts. On the structure relaxed from parallel spins, rougher runs with fewer k-points give the states these energies in meV per Fe, by the share of pairs that are opposed: parallel, 0; none of Fe2–Fe2 at 2.44 Å, half of Fe1–Fe2 at 2.47 Å and none of Fe1–Fe1 at 4.03 Å, +39; none of Fe2–Fe2 at 2.44 Å, half of Fe1–Fe2 at 2.47 Å and all of Fe1–Fe1 at 4.03 Å, +57. With each relaxed and with the full k-points, the best other state lies 36 meV per Fe higher. The list leaves out further states, from +60 up.", "Band gap (PBE): none, so it is a metal. The density of states at the Fermi level, averaged over about 0.1 eV, is 0.74 per eV per atom. Its spin polarisation is 17%, in favour of the majority spin."]}, "run_times": {"this_calculation": ["PBE single point, 7 runs (12 atoms, spin-polarised): from 13 s to 2.6 min (both of those: 245 k-points, light settings) on 4 vCPUs (AMD EPYC), summing to 6.7 min.", "PBE single point, 5 runs (spin-polarised, light settings): from 43 s (24 atoms, 120 k-points) to 4.2 min (12 atoms, 245 k-points) on 16 vCPUs (AMD EPYC), summing to 9.8 min.", "PBE relaxation, 2 runs (12 atoms, 320 k-points, spin-polarised): 13 s (6 steps) and 28 s (5 steps) on 16 vCPUs.", "PBE single point, 7 runs (12 atoms): from 8 s (245 k-points, spin-polarised, light settings) to 68 s (600 k-points, spin-polarised) on 4 vCPUs (AMD EPYC), summing to 2.9 min.", "PBE single point, 2 runs (24 atoms, 120 k-points, spin-polarised, light settings): 15 to 18 s each on 16 vCPUs.", "PBE single point, with its SCF unconverged, 2 runs (12 atoms, 245 k-points, spin-polarised, light settings): 2.8 to 3.3 min each on 4 vCPUs (AMD EPYC).", "PBE single point with band energies (12 atoms, 600 k-points, bands at 128 k-points, spin-polarised): 56 s on 16 vCPUs (Intel Xeon).", "Together these used 4.2 vCPU-hours."]}}